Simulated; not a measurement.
{"formula": "C12H22CaO14", "space_group": "C2", "property": "Seebeck coefficient against doping and temperature", "of": {"carriers": "electrons"}, "method": {"name": "Boltzmann equation at a constant relaxation time, on r²SCAN's bands with spin–orbit coupling and without rVV10", "program": "The DFT code and BoltzTraP2 26.3.1", "known_error": "In our only tests with gaps over 1 eV in r²SCAN, on three oxides and TiCoSb, whose gaps reach 2.2 eV, it fell short of all 14 measured coefficients, typically by a third. Our checks add no k-points between the lines that a note describes, so a value can occasionally be off by several times what they show, above all where many bands cross near an edge, as in a supercell."}, "notes": ["Each mass is that of one parabolic band with as many electrons and the same conductivity or Seebeck coefficient.", "While one sign of carrier conducts, the coefficient depends on how the relaxation time changes with energy, and not on its length. The second set of values has scattering in proportion to the density of states, which in doped crystals missed measurements by more, nearly always falling short, and sometimes had the wrong sign.", "The highest power factor is sought among the dopings of 10¹⁷ to 10²¹ per cm³ that give the coefficient the carriers' own sign, and leave the Fermi level within 0.5 eV of the gap.", "Doping only moves the Fermi level in the static crystal's bands, which is crude at 10²¹ per cm³. Phonon drag and polarons are left out, and whether the crystal can be so doped or so heated isn't calculated.", "The remaining notes are on the crystal's structure and ground state.", "The gap in r²SCAN+rVV10 is typically 20 to 30% too narrow, by our tests."], "caution": "Some of these results are doubtful; see the notes after them.", "structure": {"cell": {"a": 15.56, "b": 5.747, "c": 8.988, "beta": 100.54}, "sites": [["Ca", "2a", 0, 0.0054, 0], ["H", "4c", 0.0144, 0.8849, 0.3705], ["H", "4c", 0.0817, 0.5431, 0.0877], ["H", "4c", 0.12, 0.743, 0.8236], ["H", "4c", 0.1151, 0.5696, 0.3626], ["H", "4c", 0.1289, 0.1958, 0.2562], ["H", "4c", 0.1209, 0.9739, 0.4608], ["H", "4c", 0.1163, 0.0625, 0.6648], ["H", "4c", 0.1882, 0.4134, 0.6168], ["H", "4c", 0.2116, 0.9058, 0.1873], ["H", "4c", 0.2242, 0.5286, 0.0865], ["H", "4c", 0.2491, 0.3587, 0.389], ["C", "4c", 0.0801, 0.9279, 0.3529], ["C", "4c", 0.118, 0.7177, 0.2863], ["C", "4c", 0.1201, 0.3129, 0.8392], ["C", "4c", 0.1472, 0.0753, 0.7844], ["C", "4c", 0.2122, 0.7623, 0.2681], ["C", "4c", 0.2467, 0.051, 0.7941], ["O", "4c", 0.064, 0.6771, 0.1435], ["O", "4c", 0.0716, 0.1215, 0.252], ["O", "4c", 0.0956, 0.3185, 0.9651], ["O", "4c", 0.1156, 0.9, 0.8698], ["O", "4c", 0.1248, 0.4842, 0.7541], ["O", "4c", 0.2354, 0.3399, 0.2788], ["O", "4c", 0.2382, 0.3301, 0.5885]], "relaxed_in": "r²SCAN+rVV10", "starting_structure": "a measured one from the Crystallography Open Database"}, "values": {"net_doping_per_cm3": [1e+18, 1e+19, 1e+20, 1e+21], "seebeck_coefficient_microvolt_per_K": {"300 K": [-692, -493, -294, -93], "600 K": [-734, -536, -337, -135], "900 K": [-757, -558, -359, -156]}, "seebeck_coefficient_with_scattering_by_density_of_states_microvolt_per_K": {"300 K": [-678, -480, -282, -87], "600 K": [-725, -527, -328, -126], "900 K": [-749, -550, -352, -148]}, "seebeck_coefficient_by_axis_microvolt_per_K": {"best conducting": {"300 K": [-702, -504, -305, -104], "600 K": [-738, -540, -341, -135], "900 K": [-756, -557, -358, -153]}, "second": {"300 K": [-672, -473, -273, -64], "600 K": [-722, -523, -325, -128], "900 K": [-753, -555, -356, -158]}, "third": {"300 K": [-686, -488, -291, -110], "600 K": [-763, -565, -367, -176], "900 K": [-794, -595, -397, -198]}}, "conductivity_over_relaxation_time_1e18_per_ohm_m_s": {"300 K": [0.0042, 0.042, 0.41, 3.4], "600 K": [0.0029, 0.029, 0.28, 2.4], "900 K": [0.0021, 0.021, 0.2, 1.8]}, "conductivity_over_relaxation_time_by_axis_1e18_per_ohm_m_s": {"best conducting": {"300 K": [0.008, 0.08, 0.79, 7.0], "600 K": [0.0058, 0.058, 0.57, 5.0], "900 K": [0.0042, 0.042, 0.42, 3.6]}, "second": {"300 K": [0.0042, 0.042, 0.41, 2.9], "600 K": [0.0025, 0.025, 0.24, 1.9], "900 K": [0.0017, 0.017, 0.17, 1.4]}, "third": {"300 K": [0.00041, 0.0041, 0.04, 0.32], "600 K": [0.00031, 0.0031, 0.031, 0.28], "900 K": [0.00026, 0.0026, 0.026, 0.25]}}, "fermi_level_above_the_conduction_band_bottom_eV": {"300 K": [-0.16, -0.1, -0.04, 0.04], "600 K": [-0.36, -0.24, -0.12, 0.02], "900 K": [-0.58, -0.4, -0.22, -0.02]}, "conductivity_mass_in_electron_masses": {"300 K": [6.7, 6.7, 6.8, 8.3], "600 K": [9.8, 9.8, 10, 12], "900 K": [14, 14, 14, 16]}, "seebeck_mass_in_electron_masses": {"300 K": [4.6, 4.6, 4.5, 3.3], "600 K": [3.2, 3.2, 3.2, 2.6], "900 K": [2.6, 2.6, 2.5, 2.2]}, "highest_power_factor_over_relaxation_time_1e10_W_per_m_K2_s": {"300 K": 4.7, "600 K": 5.1, "900 K": 4.6}, "doping_at_that_power_factor_per_cm3": {"300 K": 3e+20, "600 K": 5e+20, "900 K": 6e+20}, "seebeck_coefficient_at_that_power_factor_microvolt_per_K": {"300 K": -191, "600 K": -196, "900 K": -198}, "gap_of_these_bands_eV": 5.34}, "ground_state": {"method": "r²SCAN+rVV10", "program": "dft", "energy_above_hull_meV_per_atom": 182, "magnetic_order": "none"}, "notes_on_the_results": {"notes": ["The electrons are so heavy that they may hop rather than move in bands, which the calculation assumes.", "The bands have a gap of 5.34 eV, against a gap of 5.34 eV without spin–orbit coupling.", "Within 0.3 eV of their bottom, the conduction bands have minima at the zone-boundary point k = (1, 0, 0) (one valley) and at the zone-boundary point k = (0, 0, 0.5) (one valley, 0.14 eV higher). Here k is in the reciprocal axes of the conventional cell. Valleys with a barrier of under 15 meV between them count as one. Where two bands cross, the interpolation can make the crossing look like a valley.", "The sums count the calculated bands' states within 1.2 eV of the band edges, with BoltzTraP2's limit on the Fermi function's argument (fd._FD_XMAX) set to 60. For the second set, our script finds the mean squared velocity at each energy in bins of 0.005 meV, on up to eight randomly shifted k-meshes.", "BoltzTraP2 interpolated the bands from 243 k-points that symmetry leaves distinct, and misses further points near the edges by about 1 meV. The crystal's lattice planes lie up to 8.8 Å apart, so each k-point near a band edge was put on a line of 12 across the zone, at right angles to those planes. As a check, the sums were repeated with lines of half as many, and with a Fourier series that is smoother from one line to the next, each time with other random shifts. That changes the given tables of Seebeck coefficients and conductivities by 2% or less, with a coefficient's size taken as at least 86 μV/K and at most 500.", "The values without an axis are for grains of all orientations side by side. In so low a symmetry the axes are the conductivity's principal ones, which are found anew at each doping and temperature. It can conduct under 5% as well along the third as it does at best, so the coefficient there is of little use.", "The remaining notes are on the crystal's structure and ground state.", "Its volume ends 6% smaller than in the measured structure from which it began. The calculation leaves out thermal and zero-point expansion."]}, "run_times": {"this_property": ["r²SCAN single point, 2 runs (49 atoms): 11 s (30 k-points) and 19 s (120 k-points) on 16 vCPUs (AMD EPYC).", "r²SCAN single point with band energies, 2 runs (49 atoms, 30 k-points): 20 s (bands at 55 k-points) and 30 s (bands at 79 k-points) on 16 vCPUs (AMD EPYC).", "r²SCAN+SOC single point with band energies, 2 runs (49 atoms, 30 k-points): 78 s (bands at 36 k-points) and 2.0 min (bands at 83 k-points) on 16 vCPUs (Intel Xeon).", "r²SCAN+SOC single point with band energies (49 atoms, 30 k-points, bands at 170 k-points): 6.5 min on 16 vCPUs (Intel Xeon).", "BoltzTraP2, band interpolation and Boltzmann transport, 3 runs (49 atoms, 28 bands): from 29 s to 32 s (both of those: 243 irreducible k-points) on 4 vCPUs (AMD EPYC), summing to 91 s.", "BoltzTraP2, band interpolation and search for valleys (49 atoms, 28 bands, 79 irreducible k-points): 2 s on 4 vCPUs (Intel Xeon).", "Together these used 3.1 vCPU-hours."]}}